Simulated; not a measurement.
{"formula": "Cr3Ir", "space_group": "Pm-3n", "property": "sound speeds, the Debye temperature, and rough estimates of the thermal conductivity", "method": {"name": "Christoffel's equation for sound, starting from the crystal as relaxed in PBEsol", "program": "dft", "run_in": "PBEsol", "by_quantity": ["Debye temperature, longitudinal speed of sound, transverse speed of sound: PBEsol, from the elastic constants"], "in_general": "The elastic constants, from strained cells in the ground state's own method, give the speeds and the Debye temperature. Cahill's model gives the conductivity of a glass, and Slack's formula a rough one for the crystal, with no scattering calculated and the anharmonicity guessed from Poisson's ratio. In our test on 51 measured crystals, with r²SCAN's elastic constants, Slack's was typically off by a factor of 2.6, either way. The ground state's own program gives the stresses. Our own scripts fit the elastic constants to them, and apply the published formulas."}, "structure": {"cell": {"a": 4.592}, "sites": [["Cr", "6c", 0.25, 0, 0.5], ["Ir", "2a", 0, 0, 0]], "relaxed_in": "PBEsol", "starting_structure": "a measured one from the Crystallography Open Database"}, "values": {"longitudinal_sound_speed_of_a_polycrystal_in_km/s": 6.22, "shear_sound_speed_of_a_polycrystal_in_km/s": 3.15, "Debye_mean_of_the_sound_speeds_in_km/s": 3.52, "highest_sound_speed_in_any_direction_in_km/s": 6.51, "lowest_sound_speed_in_any_direction_in_km/s": 2.9, "acoustic_impedance_of_a_polycrystal_in_MRayl": 74.3, "Debye_temperature_from_the_elastic_constants_in_K": 456, "least_lattice_thermal_conductivity_at_300_K_by_Cahill's_model_in_W/(m_K)": 1.11, "lattice_thermal_conductivity_at_300_K_by_Slack's_formula_in_W/(m_K)": null}, "notes_on_the_results": {"notes": ["Sound, from the elastic constants by the DFT code's PBEsol: in a polycrystal 6.22 km/s lengthwise and 3.15 in shear, from a bulk modulus of 304 GPa, a shear modulus of 118 GPa and a density of 11.94 g/cm³. Its acoustic impedance is 74.3 MRayl.", "The three waves' speeds in km/s are 6.51, 2.90 and 2.90 along a. Over all directions they range from 2.90 to 6.51.", "Debye temperature: 456 K, from a mean speed of 3.52 km/s, which is over the single crystal's directions and weights the slowest waves most.", "Cahill's model gives 1.11 W/(m K) at 300 K for the conductivity that its lattice would have as a glass, which is roughly the least that it could have.", "In PBEsol it is a metal, whose electrons carry and scatter heat, so Slack's estimate is left out."]}, "run_times": {"this_calculation": ["PBEsol relaxation in a fixed cell for the elastic constants, 2 runs (8 atoms, 15×15×15 k-mesh): 34 s (5 steps) and 43 s (4 steps) on 16 vCPUs (AMD EPYC)."]}}